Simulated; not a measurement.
{"formula": "SbP2O6F2", "space_group": "P-3", "property": "refractive index and optical absorption", "method": {"name": "r²SCAN+rVV10 by independent particles, moved to HSE06's gap, without excitons, local fields, phonons or spin–orbit coupling", "program": "dft", "known_error": "We have no test on magnets, and in our tests on 54 other crystals with direct gaps over 1.2 eV, it missed the refractive index measured below the gap by 3% on average."}, "notes": ["The onsets share the error of HSE06's gap. We have no test on such magnets, and in our tests on 44 magnetic insulators of 3d metals HSE06 missed the measured gap by 0.7 eV on average.", "The remaining notes are on the crystal's structure and ground state.", "r²SCAN+rVV10 can choose the wrong magnetic order, or give one to a crystal that really has none."], "caution": "Some of these results are doubtful; see the notes after them.", "values": {"refractive_index_at_long_wavelengths": 1.73, "electronic_permittivity": 2.98, "refractive_index_at_589_nm": 1.71, "refractive_index_at_589_nm_by_polarisation": {"across c": 1.75, "along c": 1.64}, "birefringence_at_long_wavelengths": 0.011, "birefringence_at_589_nm": 0.115, "abbe_number": null, "onset_of_direct_absorption_at_1_per_μm_eV": 1.47, "onset_above_band_gap_eV": 0.09, "onset_of_direct_absorption_at_10_per_μm_eV": 1.47, "direct_absorption_at_589_nm_per_μm": 0, "efficiency_of_an_ideal_solar_cell_0.5_μm_thick_by_direct_absorption_percent": 2.6}, "structure": {"cell": {"a": 5.049, "c": 6.805}, "sites": [["Sb", "1a", 0, 0, 0], ["P", "2d", "1/3", "2/3", 0.2423], ["O", "6g", 0.0575, 0.3637, 0.1823], ["F", "2d", "1/3", "2/3", 0.4689]], "relaxed_in": "r²SCAN+rVV10", "starting_structure": "a calculated one from the Alexandria database"}, "ground_state": {"method": "r²SCAN+rVV10", "program": "dft", "energy_above_hull_meV_per_atom": 51, "magnetic_order": "antiferromagnetic"}, "notes_on_the_results": {"notes": ["Every transition is moved up by 0.77 eV, which makes the least direct gap 1.47 eV, as in HSE06. The band gap in HSE06 is 1.37 eV, and without phonons nothing is absorbed between the two.", "The transition across r²SCAN+rVV10's least direct gap is weak: its Kane energy 2|p|²/m is 0.07 eV, as a mean over polarisations (0.00 across c and 0.22 along c). No transition at that point up to 3.0 eV higher has a mean Kane energy of 1 eV. But absorption is strong just above that gap, so the transition across the least direct gap doesn't describe the edge.", "Up to 8 eV, the mean ε₂, smoothed by 0.1 eV, has peaks of 1.2 at 4.5 eV, 3.7 at 5.9 eV and 0.57 at 7.7 eV.", "The mean index rises by 0.0533 from 656 to 486 nm, for an Abbe number of 13.4, which doesn't count, since the crystal absorbs at or near those wavelengths.", "Sunlight (AM1.5G) offers 33.8 mA/cm² above the band gap of 1.37 eV, of which a film 500 nm thick on a mirror, with no reflection at its front, absorbs 2.8 by direct transitions. With only the radiative loss of a perfect absorber with that gap, a film's efficiency would be 2.6%. That is as uncertain as the absorption near the edge.", "The shift exceeds the gap that it corrects, so the strength of the absorption near the edge is uncertain. Where that absorption is strong, the index is uncertain too, even at long wavelengths. In a magnet one shift for all transitions is crude, and those within an ion's own shell, which colour many such crystals, are missing. Local fields would lower the index and the absorption most for light polarised perpendicular to its layers. In our tests on four layered semiconductors, that index less the one within the layers was 0.2 to 0.6 too high, so a large birefringence may be half the real one, and a small one many times too small or of the wrong sign. If p, d or f levels of Sb form a band edge, spin–orbit coupling mixes them, which can brighten a weak or forbidden transition, though not one that parity forbids.", "The remaining notes are on the crystal's structure and ground state.", "Where a spin is spread over several atoms, as here, the gap in r²SCAN+rVV10 was typically about half of HSE06's in our tests.", "By the formula's charges, its Sb has a partly filled s shell, so in the real crystal those ions may split into two valences, and have no moments. In our tests the lowest forms of BaBiO₃, SrBiO₃ and BiO₂ had two Bi sites and no moments."]}, "run_times": {"this_property": ["HSE06 single point with band energies (22 atoms, 32 k-points, bands at 3 k-points, spin-polarised): 52 s on 16 vCPUs (AMD EPYC).", "r²SCAN+rVV10 single point with independent-particle optics (22 atoms, 144 k-points, 140 bands, k·p interpolation between the k-points, spin-polarised): 29 s on 16 vCPUs (AMD EPYC).", "r²SCAN+rVV10 single point with independent-particle optics (22 atoms, 144 k-points, 1 k-point for the optics, 29 empty bands, spin-polarised): 25 s on 16 vCPUs (AMD EPYC).", "Together these used 28 vCPU-minutes."]}}